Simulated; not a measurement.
{"formula": "NiCu5Al6", "space_group": "Cmmm", "property": "plasma frequency and Fermi velocity", "method": {"name": "r²SCAN", "program": "The DFT code and BoltzTraP2 26.3.1", "known_error": "In our tests on 28 metals, its plasma frequencies missed the measured ones by 13% in the median and were mostly too high, most of all in the magnets Fe and FeSn, at 1.7 and 2.6 times the measured."}, "notes": ["BoltzTraP2 interpolated the bands from 11616 irreducible k-points. The sums over the Fermi surface are at 300 K, without spin–orbit coupling. The plasma frequency is Drude's, unscreened. All electrons are taken to have one mean free path λ, which isn't calculated. Correlations that make electrons heavier are left out."], "structure": {"cell": {"a": 4.165, "b": 12.491, "c": 5.842}, "sites": [["Ni", "2a", 0, 0, 0], ["Cu", "2d", 0, 0, 0.5], ["Cu", "4i", 0, 0.3329, 0], ["Cu", "4j", 0, 0.331, 0.5], ["Al", "4l", 0, 0.5, 0.2457], ["Al", "8n", 0, 0.1641, 0.2463]], "relaxed_in": "r²SCAN", "starting_structure": "a calculated one from the Alexandria database"}, "values": {"plasma_frequency_eV": 5.77, "rms_fermi_velocity_1e5_m_per_s": 9.0, "resistivity_times_mean_free_path_1e-16_ohm_m2": 14.6, "lowest_plasma_frequency_eV": 5.67, "highest_plasma_frequency_eV": 5.86, "resistivity_times_mean_free_path_along_best_axis_1e-16_ohm_m2": 14.2, "resistivity_times_mean_free_path_along_worst_axis_1e-16_ohm_m2": 15.0}, "ground_state": {"method": "r²SCAN", "program": "dft", "energy_above_hull_meV_per_atom": 47, "magnetic_order": "none"}, "notes_on_the_results": {"notes": ["The plasma frequency is 5.86 eV along a, 5.78 along b and 5.67 along c, with a root mean square of 5.77. On their own k-mesh, these sums have 0.20 states per eV and atom at the Fermi level.", "The resistivity times λ is 14.2 × 10⁻¹⁶ Ω m² along a, 14.8 along c and 15.0 along b, with a harmonic mean of 14.6."]}, "run_times": {"this_property": ["r²SCAN single point with band energies, 25 runs (12 atoms, 320 k-points): from 10 s (bands at 99 k-points) to 30 s (bands at 1,056 k-points) on 16 vCPUs (AMD EPYC), summing to 7.7 min.", "BoltzTraP2, band interpolation and Boltzmann transport, 4 runs (12 atoms, 6 bands): from 11 s (605 irreducible k-points) to 27 s (1,576 irreducible k-points) on 4 vCPUs (AMD EPYC), summing to 65 s.", "BoltzTraP2, band interpolation and Boltzmann transport, 2 runs (12 atoms, 6 bands): 84 s (4,232 irreducible k-points) and 8.6 min (11,616 irreducible k-points) on 32 vCPUs (AMD EPYC).", "Together these used 7.5 vCPU-hours."]}}